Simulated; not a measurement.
{"formula": "HfTi2Si2", "space_group": "P4/mbm", "property": "relaxed structure and formation energy", "method": {"name": "r²SCAN", "program": "dft", "known_error": "On alloys and other crystals with few anions or none in our tests, it missed measured formation enthalpies by 0.05 eV per atom and volumes by 1.5% on average. Its competing phases and elements may have used any of our builds. Put on one zero, their energies agreed within 0.13 meV per atom in nine of ten, but about one magnetic run in fifty ended in another state."}, "notes": ["A learned potential took the relaxation's first steps, and DFT finished it. No distortion of lower symmetry was looked for, except any that an order of spins or orbitals brings, so the crystal may be unstable against one.", "The values with spin–orbit coupling rest on a further run, with no atom moved. All the others leave it out.", "The hull is built from a list of measured and predicted phases of these elements, in the same method. Most of those were relaxed by a learned potential and then loosely by DFT, which in a few left the potential's cell as it was.", "In our tests the cohesive energies of 22 transition metals missed by 0.4 eV per atom on average, and a compound carries its elements' errors in proportion.", "The states at the Fermi level are averaged over about 0.1 eV.", "The formation energy is relative to hcp Hf, ω-Ti (lower in r²SCAN than its usual form) and diamond Si.", "Our list of phases has no other structure of this formula, so none was compared."], "structure": {"cell": {"a": 6.879, "c": 3.387}, "sites": [["Hf", "2a", 0, 0, 0], ["Ti", "4h", 0.1718, 0.6718, 0.5], ["Si", "4g", 0.3762, 0.8762, 0]], "relaxed_in": "r²SCAN", "before_relaxation": {"source": "a calculated one from the Open Quantum Materials Database", "space_group": "P4/mbm", "cell": {"a": 6.905, "c": 3.374}, "sites": [["Hf", "2a", 0, 0, 0], ["Ti", "4h", 0.1722, 0.6722, 0.5], ["Si", "4g", 0.3762, 0.8762, 0]]}}, "values": {"formation_energy_eV_per_atom": -0.779, "energy_above_hull_meV_per_atom": 83, "cohesive_energy_eV_per_atom": 5.79, "band_gap_eV": 0.0, "states_at_fermi_level_per_eV_per_atom": 0.73, "unenhanced_sommerfeld_coefficient_mJ_per_K2_per_mol_of_atoms": 1.71, "density_g_per_cm3": 6.85, "volume_Å3_per_atom": 16.03, "magnetic_order": "none", "formation_energy_with_spin_orbit_eV_per_atom": -0.78, "band_gap_with_spin_orbit_eV": 0.0, "states_at_fermi_level_with_spin_orbit_per_eV_per_atom": 0.73, "dimensions_of_bonding": 3, "is_polar": false, "nearest_neighbours_Å": {"Si–Si": 2.41, "Ti–Si": 2.61, "Hf–Si": 2.72}, "neighbours": {"Hf": "4 Si at 2.72 Å, 8 Ti at 3.06 Å and 2 Hf at 3.39 Å", "Ti": "6 Si (2 at 2.61 and 4 at 2.67 Å), 4 Hf at 3.06 Å and 3 Ti (1 at 3.34 and 2 at 3.39 Å)", "Si": "1 Si at 2.41 Å, 6 Ti (2 at 2.61 and 4 at 2.67 Å) and 2 Hf at 2.72 Å"}, "lowest_mixture_of_other_formulas": [{"formula": "Hf2Ti3Si4", "space_group": "P2_1/c", "share_of_atoms": 0.36, "formation_energy_eV_per_atom": -0.911, "structure_is_from": "Alexandria"}, {"formula": "Ti5Si3", "space_group": "P6_3/mcm", "share_of_atoms": 0.32, "formation_energy_eV_per_atom": -0.802, "structure_is_from": "the Materials Project"}, {"formula": "Hf3Ti2Si3", "space_group": "P6_3/mcm", "share_of_atoms": 0.32, "formation_energy_eV_per_atom": -0.866, "structure_is_from": "our own calculations"}], "energy_above_that_mixture_meV_per_atom": 83}, "notes_on_the_results": {"notes": ["No lower state came from starting with parallel or opposed spins."]}, "run_times": {"relaxation_and_ground_state": ["The learned potential PET-MAD, first guess at the structure, which DFT may not use (10 atoms): 12 s on 4 vCPUs (Intel Xeon).", "r²SCAN single point, 10 runs: from 6 s (10 atoms, 192 k-points, light settings) to 46 s (20 atoms, 96 k-points, spin-polarised, light settings) on 4 vCPUs (AMD EPYC), summing to 3.4 min.", "r²SCAN single point (20 atoms, 96 k-points, spin-polarised, light settings): 11 s on 16 vCPUs (AMD EPYC).", "r²SCAN relaxation (10 atoms, 224 k-points, 6 steps): 13 s on 4 vCPUs (AMD EPYC).", "r²SCAN relaxation (10 atoms, 500 k-points, 5 steps): 15 s on 16 vCPUs (AMD EPYC).", "r²SCAN single point with band energies (10 atoms, 256 k-points, bands at 158 k-points): 17 s on 16 vCPUs (AMD EPYC).", "r²SCAN single point with density of states (10 atoms, 108 k-points, 864-point k-mesh for the density of states): 15 s on 4 vCPUs (AMD EPYC).", "r²SCAN+SOC single point with density of states (10 atoms, 108 k-points, 864-point k-mesh for the density of states): 16 s on 16 vCPUs (AMD EPYC).", "Together these used 32 vCPU-minutes."]}}